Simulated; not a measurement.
{"formula": "Y4GaTeSe2", "space_group": "P2/m", "property": "plasma frequency and Fermi velocity", "method": {"name": "r²SCAN+rVV10", "program": "The DFT code and BoltzTraP2 26.3.1", "known_error": "In our tests on 28 metals, its plasma frequencies missed the measured ones by 13% in the median and were mostly too high, most of all in the magnets Fe and FeSn, at 1.7 and 2.6 times the measured."}, "notes": ["BoltzTraP2 interpolated the bands from 732 irreducible k-points. The sums over the Fermi surface are at 300 K, without spin–orbit coupling. The plasma frequency is Drude's, unscreened. All electrons are taken to have one mean free path λ, which isn't calculated. Correlations that make electrons heavier are left out."], "values": {"plasma_frequency_eV": 3.53, "rms_fermi_velocity_1e5_m_per_s": 5.5, "resistivity_times_mean_free_path_1e-16_ohm_m2": 23.3, "lowest_plasma_frequency_eV": 3.07, "highest_plasma_frequency_eV": 3.82, "resistivity_times_mean_free_path_along_best_axis_1e-16_ohm_m2": 18.9, "resistivity_times_mean_free_path_along_worst_axis_1e-16_ohm_m2": 28.5}, "structure": {"cell": {"a": 7.222, "b": 4.106, "c": 7.318, "beta": 108.88}, "sites": [["Y", "2m", 0.255, 0, 0.7728], ["Y", "2n", 0.2463, 0.5, 0.236], ["Ga", "1a", 0, 0, 0], ["Te", "1f", 0, 0.5, 0.5], ["Se", "1e", 0.5, 0.5, 0], ["Se", "1g", 0.5, 0, 0.5]], "relaxed_in": "r²SCAN+rVV10", "starting_structure": "a calculated one from the Alexandria database"}, "ground_state": {"method": "r²SCAN+rVV10", "program": "dft", "energy_above_hull_meV_per_atom": 43, "magnetic_order": "none"}, "notes_on_the_results": {"notes": ["The plasma frequency is 3.82 eV along b, 3.65 at 12° from [10−1] and 3.07 at 11° from [101], with a root mean square of 3.53. On their own k-mesh, these sums have 0.40 states per eV and atom at the Fermi level.", "The resistivity times λ is 18.9 × 10⁻¹⁶ Ω m² along b, 24.5 at 18° from a and 28.5 at 18° from the normal to the ab plane, with a harmonic mean of 23.3."]}, "run_times": {"this_property": ["r²SCAN+rVV10 single point with band energies, 5 runs (8 atoms, 240 k-points): from 11 s (bands at 113 k-points) to 20 s (bands at 732 k-points) on 16 vCPUs (AMD EPYC), summing to 67 s.", "BoltzTraP2, band interpolation and Boltzmann transport, 3 runs (8 atoms, 4 bands): from 4 s (113 irreducible k-points) to 5 s (732 irreducible k-points) on 4 vCPUs (AMD EPYC), summing to 13 s.", "Together these used 19 vCPU-minutes."]}}